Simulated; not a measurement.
{"formula": "Sc3GaO", "space_group": "P6_3/mmc", "property": "electric field gradients and quadrupole couplings", "method": {"name": "r²SCAN", "program": "dft", "known_error": "In our tests on 74 crystals, none a known magnet or with a U, 83 quadrupole couplings lay typically 10% from the measured ones, but small ones can be far off, and in four salts with nearly degenerate d orbitals Fe's Mössbauer splittings were mostly 1.6 to 3 times too large."}, "notes": ["The gradients are for atoms at rest. Vzz is the tensor's principal value of largest size. A coupling is the size of eQVzz/h, for the isotope's tabulated quadrupole moment Q (Stone, IAEA, INDC(NDS)-0833, 2021).", "The gradients are those of the magnetic state, whose order, uneven filling of the orbitals or slight distortion can give a site a gradient or an asymmetry that the structure's symmetry forbids. Where it makes a site's atoms differ, the largest is given. An NQR line leaves out the hyperfine field of that order, which would split it.", "The remaining notes are on the crystal's structure and ground state.", "r²SCAN can give a metal moments that are too large, or that the real one lacks, and can choose the wrong order."], "caution": "Some of these results are doubtful; see the notes after them.", "structure": {"cell": {"a": 6.114, "c": 5.132}, "sites": [["Sc", "6h", 0.8315, 0.663, 0.25], ["Ga", "2c", "1/3", "2/3", 0.25], ["O", "2a", 0, 0, 0]], "relaxed_in": "r²SCAN", "starting_structure": "a calculated one from the Alexandria database"}, "values": {"sites": {"Sc": {"Vzz_1e21_V_per_m2": -2.09, "asymmetry": 0.68, "isotope": "45Sc", "quadrupole_coupling_size_MHz": 11.1, "highest_NQR_line_MHz": 2.27}, "Ga": {"Vzz_1e21_V_per_m2": 0.84, "asymmetry": 0.0, "Vzz_axis": "along c", "isotope": "69Ga", "quadrupole_coupling_size_MHz": 3.49, "highest_NQR_line_MHz": 1.74}, "O": {"Vzz_1e21_V_per_m2": -3.12, "asymmetry": 0.0, "isotope": "17O", "quadrupole_coupling_size_MHz": 1.93, "highest_NQR_line_MHz": 0.579}}}, "ground_state": {"method": "r²SCAN", "program": "dft", "energy_above_hull_meV_per_atom": 28, "magnetic_order": "ferromagnetic"}, "notes_on_the_results": {"notes": ["By Löwdin's projections, Ga's p orbital along the axis of Vzz holds 1.01 electrons, and the two across it 1.00 each on average. These counts move charge from anions to cations, so they compare only between sites with like neighbours, and to about 0.03 electron. In our tests an imbalance of under 0.2 electron followed the gradient poorly.", "At Sc and O, a coarser mesh of k-points may change the gradient by up to a quarter, or by 0.04 × 10²¹ V/m² where it is small.", "The remaining notes are on the crystal's structure and ground state.", "The crystal lies 28 meV per atom above another structure of this formula, one from OQMD in space group Pm-3m."]}, "run_times": {"this_property": ["r²SCAN single point with electric field gradients, 2 runs (10 atoms, spin-polarised): 33 s (1,573 k-points) and 50 s (3,136 k-points) on 16 vCPUs (AMD EPYC).", "r²SCAN single point (10 atoms, 640 k-points, spin-polarised): 61 s on 4 vCPUs (AMD EPYC).", "Together these used 26 vCPU-minutes."]}}